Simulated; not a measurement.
{"formula": "Mn2RuRh", "space_group": "P4/mmm", "property": "magnetic ground state among collinear orders", "method": {"name": "r²SCAN", "program": "dft", "known_error": "On metals of V to Ni other than oxides and halides in our tests, it told rightly whether a magnet has a net moment or is an antiferromagnet in 82 of 96, made strong magnets' net moments 14% too large on average, and gave moments to 13 of 22 that have no magnetic order. Its competing phases and elements may have used any of our builds. Put on one zero, their energies agreed within 0.13 meV per atom in nine of ten, but about one magnetic run in fifty ended in another state."}, "notes": ["The moments are spins alone, and a site's is that within a sphere whose radius is about 0.4 of its atom's shortest bond.", "The polarisation is averaged over about 0.1 eV.", "Moments that are too large can reverse the polarisation's sign, as they do in iron.", "In our tests r²SCAN made most magnetic metals' net moments too large, a few by over half. A weak moment can be several times too large, and even a large one may not be real.", "r²SCAN's large moments on Mn made several metals' volumes over 5% too large in our tests."], "caution": "Some of these results are doubtful; see the notes after them.", "values": {"magnetic_order": "ferromagnetic", "kind_of_order_is_decided_in_this_method": true, "net_moment_μB_per_formula_unit": 7.22, "magnetisation_T": 1.54, "site_moments_μB": {"Mn": 3.58, "Ru": -0.41, "Rh": 0.48}, "spin_polarisation_at_fermi_level_percent": 73, "list_of_orders": [{"order": "parallel spins", "energy_meV_per_magnetic_atom": 0}, {"order": "spins opposed in 1/6 of the Mn–Mn pairs at 3.01 Å", "energy_meV_per_magnetic_atom": 37}, {"order": "spins opposed in 2/3 of the Mn–Mn pairs at 3.01 Å", "energy_meV_per_magnetic_atom": 53}, {"order": "spins opposed in half of the Mn–Mn pairs at 3.01 Å", "energy_meV_per_magnetic_atom": 69}, {"order": "spins opposed in all of the Mn–Mn pairs at 3.01 Å", "energy_meV_per_magnetic_atom": 240}]}, "structure": {"cell": {"a": 3.013, "c": 6.009}, "sites": [["Mn", "2g", 0, 0, 0.2495], ["Ru", "1c", 0.5, 0.5, 0], ["Rh", "1d", 0.5, 0.5, 0.5]], "relaxed_in": "r²SCAN", "starting_structure": "a calculated one from the Alexandria database"}, "ground_state": {"method": "r²SCAN", "program": "dft", "energy_above_hull_meV_per_atom": 27}, "notes_on_the_results": {"notes": ["By their coarse meshes of k-points, the list's energies can be several meV off.", "The opposed moments on Ru are too small to count in the order's name, and over 0.5 μB they would make it ferrimagnetic.", "This is the lowest state found from 13 collinear starts. The list's distances and energies, per Mn, are from rougher runs with fewer k-points, on the structure relaxed from parallel spins. With the two compared states relaxed and with the full k-points, the best other state (spins opposed in 2/3 of the pairs at 3.01 Å) lies 37 meV per Mn higher. The list leaves out further states, from +69 up.", "The best other state, which lay at +53 meV per Mn in the rougher runs, has relaxed into a structure that differs from the ground state's by a strain of up to 7.1%. A start with parallel spins that is relaxed from there reaches no clearly lower form."]}}